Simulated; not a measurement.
{"formula": "NiPd3S4", "space_group": "P4_2/m", "property": "relaxed structure and formation energy", "method": {"name": "r²SCAN", "program": "dft", "known_error": "On compounds other than oxides and halides in our tests, it missed measured formation enthalpies by 0.06 eV per atom and volumes by 1.6% on average. Its competing phases and elements may have used one too. Put on one zero, their energies agreed within 0.13 meV per atom in nine of ten, but about one magnetic run in fifty ended in another state."}, "notes": ["A learned potential took the relaxation's first steps, and DFT finished it. No distortion of lower symmetry was looked for, except any that an order of spins or orbitals brings, so the crystal may be unstable against one.", "The hull is built from a list of measured and predicted phases of these elements, in the same method. Most of those were relaxed by a learned potential and then loosely by DFT, which in a few left the potential's cell as it was.", "In our tests the cohesive energies of 22 transition metals missed by 0.4 eV per atom on average, and a compound carries its elements' errors in proportion.", "A label such as Pd1 counts that element's sites, in the structure's order.", "Our list of phases has no other structure of this formula, so none was compared."], "caution": "Some of these results are doubtful; see the notes after them.", "values": {"formation_energy_eV_per_atom": -0.482, "energy_above_hull_meV_per_atom": 0, "cohesive_energy_eV_per_atom": 4.08, "band_gap_eV": 0.26, "gap_is_direct": false, "least_direct_gap_eV": 0.44, "density_g_per_cm3": 6.28, "volume_Å3_per_atom": 16.74, "magnetic_order": "none", "dimensions_of_bonding": 3, "is_polar": false, "nearest_neighbours_Å": {"Ni–S": 2.19, "Pd–S": 2.34}, "neighbours": {"Ni": "4 S at 2.19 Å [NiS₄ square, angles 84 to 96°]", "Pd1": "4 S at 2.36 Å [PdS₄ square]", "Pd2": "4 S (2 at 2.34 and 2 at 2.35 Å) [PdS₄ square, angles 77 to 101°]", "S": "1 Ni at 2.19 Å and 3 Pd (1 at 2.34, 1 at 2.35 and 1 at 2.36 Å)"}, "shortest_distances_of_other_pairs_Å": {"Pd–Pd": 3.14, "Ni–Pd": 3.32}, "lowest_mixture_of_other_formulas": [{"formula": "PdS", "space_group": "P4_2/m", "share_of_atoms": 0.75, "formation_energy_eV_per_atom": -0.467, "structure_is_from": "the Materials Project"}, {"formula": "NiS", "space_group": "P6_3/mmc", "share_of_atoms": 0.25, "formation_energy_eV_per_atom": -0.486}], "energy_above_that_mixture_meV_per_atom": -10}, "structure": {"cell": {"a": 6.399, "c": 6.544}, "sites": [["Ni", "2c", 0, 0.5, 0], ["Pd", "2e", 0, 0, 0.25], ["Pd", "4j", 0.4586, 0.2584, 0], ["S", "8k", 0.1802, 0.3202, 0.2237]], "relaxed_in": "r²SCAN", "before_relaxation": {"source": "a calculated one, made by putting other elements into a structure from the Materials Project or the Crystallography Open Database and relaxing it with the learned potential PET-OMat", "space_group": "P4_2/m", "cell": {"a": 6.417, "c": 6.606}, "sites": [["Ni", "2c", 0, 0.5, 0], ["Pd", "2e", 0, 0, 0.25], ["Pd", "4j", 0.4593, 0.2578, 0], ["S", "8k", 0.1807, 0.3207, 0.2233]]}}, "notes_on_the_results": {"notes": ["With a gap as narrow as this crystal's, r²SCAN can put the wrong valley lowest, as it does in Ge.", "Through its 4 S, Ni shares edges with 2 Pd, and corners with 8 Pd. Through its 4 S, Pd1 shares corners with 4 Ni and 8 Pd (Pd–S–Pd 106 to 125°). Through its 4 S, Pd2 shares an edge with 1 Ni, and corners with 2 Ni and 8 Pd (Pd–S–Pd 106 to 125°).", "The formation energy is relative to ferromagnetic fcc Ni, fcc Pd (ferromagnetic in r²SCAN, unlike the real metal; the moments lower that metal by about 10 meV per Pd atom) and orthorhombic S₈.", "The relaxed crystal is itself among the listed phases, one from our own calculations.", "No lower state came from starting with parallel spins.", "The band gap is indirect, from Z to Γ. The least direct gap lies at Γ.", "In r²SCAN, a gap as narrow as this crystal's is often half the real one, or less."]}, "run_times": {"relaxation_and_ground_state": ["The learned potential PET-OMat, first guess at the structure, which DFT may not use (16 atoms): 17 s on 4 vCPUs (AMD EPYC).", "r²SCAN single point, 5 runs (16 atoms): from 9 s (48 k-points, light settings) to 18 s (48 k-points, spin-polarised, light settings) on 4 vCPUs (AMD EPYC), summing to 73 s.", "r²SCAN relaxation (16 atoms, 96 k-points, 5 steps): 11 s on 16 vCPUs (AMD EPYC).", "r²SCAN single point with band energies (16 atoms, 96 k-points, bands at 82 k-points): 11 s on 16 vCPUs (AMD EPYC).", "r²SCAN single point with band energies (16 atoms, 96 k-points, bands at 6 k-points): 14 s on 4 vCPUs (Intel Xeon Platinum 8124M).", "Together these used 13 vCPU-minutes."]}}